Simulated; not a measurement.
{"formula": "C12H22O6Zn", "space_group": "P-1", "property": "electric field gradients and quadrupole couplings", "method": {"name": "r²SCAN+rVV10", "program": "dft", "known_error": "In our tests on 74 crystals, 83 quadrupole couplings of various elements lay typically 10% from the measured ones, and within 25% four times in five, though small ones can be far off."}, "notes": ["The gradients are for atoms at rest. Vzz is the tensor's principal value of largest size. A coupling is the size of eQVzz/h, for the isotope's tabulated quadrupole moment Q (Stone, IAEA, INDC(NDS)-0833, 2021). A site's number counts its element's sites in the structure's order.", "Our tests had no ²H. Where water or a CH₃, NH₃ or NH₄ group turns, a measured coupling is an average, and can be far smaller.", "The remaining notes are on the crystal's structure and ground state.", "In a crystal of molecules, the gap in r²SCAN+rVV10 was typically 35 to 45% narrower than by G₀W₀ in our tests."], "caution": "Some of these results are doubtful; see the notes after them.", "values": {"sites": {"Zn": {"Vzz_1e21_V_per_m2": -3.49, "asymmetry": 0.68, "Vzz_axis": "at 32° to its shortest bond (to O)", "isotope": "67Zn", "quadrupole_coupling_size_MHz": 10.3, "highest_NQR_line_MHz": 2.87}, "H1": {"Vzz_1e21_V_per_m2": 2.81, "asymmetry": 0.09, "isotope": "2H", "quadrupole_coupling_size_MHz": 0.195, "highest_NQR_line_MHz": 0.15}, "H2": {"Vzz_1e21_V_per_m2": 2.81, "asymmetry": 0.03, "isotope": "2H", "quadrupole_coupling_size_MHz": 0.194, "highest_NQR_line_MHz": 0.147}, "H3": {"Vzz_1e21_V_per_m2": 2.96, "asymmetry": 0.14, "isotope": "2H", "quadrupole_coupling_size_MHz": 0.205, "highest_NQR_line_MHz": 0.161}, "H4": {"Vzz_1e21_V_per_m2": 2.7, "asymmetry": 0.1, "isotope": "2H", "quadrupole_coupling_size_MHz": 0.187, "highest_NQR_line_MHz": 0.144}, "H5": {"Vzz_1e21_V_per_m2": 2.82, "asymmetry": 0.03, "isotope": "2H", "quadrupole_coupling_size_MHz": 0.195, "highest_NQR_line_MHz": 0.147}, "H6": {"Vzz_1e21_V_per_m2": 2.71, "asymmetry": 0.03, "isotope": "2H", "quadrupole_coupling_size_MHz": 0.187, "highest_NQR_line_MHz": 0.142}, "H7": {"Vzz_1e21_V_per_m2": 2.71, "asymmetry": 0.09, "isotope": "2H", "quadrupole_coupling_size_MHz": 0.187, "highest_NQR_line_MHz": 0.144}, "H8": {"Vzz_1e21_V_per_m2": 3.01, "asymmetry": 0.16, "isotope": "2H", "quadrupole_coupling_size_MHz": 0.208, "highest_NQR_line_MHz": 0.165}, "H9": {"Vzz_1e21_V_per_m2": 2.76, "asymmetry": 0.03, "isotope": "2H", "quadrupole_coupling_size_MHz": 0.19, "highest_NQR_line_MHz": 0.144}, "H10": {"Vzz_1e21_V_per_m2": 2.74, "asymmetry": 0.03, "isotope": "2H", "quadrupole_coupling_size_MHz": 0.19, "highest_NQR_line_MHz": 0.143}, "H11": {"Vzz_1e21_V_per_m2": 2.83, "asymmetry": 0.04, "isotope": "2H", "quadrupole_coupling_size_MHz": 0.196, "highest_NQR_line_MHz": 0.149}, "C1": {"Vzz_1e21_V_per_m2": 4.36, "asymmetry": 0.52}, "C2": {"Vzz_1e21_V_per_m2": -0.114, "asymmetry": 0.33}, "C3": {"Vzz_1e21_V_per_m2": 4.23, "asymmetry": 0.07}, "C4": {"Vzz_1e21_V_per_m2": 0.41, "asymmetry": 0.6}, "C5": {"Vzz_1e21_V_per_m2": 4.29, "asymmetry": 0.63}, "C6": {"Vzz_1e21_V_per_m2": 0.59, "asymmetry": 0.24}, "O1": {"Vzz_1e21_V_per_m2": -13.1, "asymmetry": 0.57, "isotope": "17O", "quadrupole_coupling_size_MHz": 8.12, "highest_NQR_line_MHz": 2.31}, "O2": {"Vzz_1e21_V_per_m2": -16.4, "asymmetry": 0.84, "isotope": "17O", "quadrupole_coupling_size_MHz": 10.1, "highest_NQR_line_MHz": 2.75}, "O3": {"Vzz_1e21_V_per_m2": -11.9, "asymmetry": 0.77, "isotope": "17O", "quadrupole_coupling_size_MHz": 7.38, "highest_NQR_line_MHz": 2.03}}}, "structure": {"cell": {"a": 5.266, "b": 7.149, "c": 10.279, "alpha": 69.46, "beta": 81.49, "gamma": 76.5}, "sites": [["Zn", "1a", 0, 0, 0], ["H", "2i", 0.0165, 0.4728, 0.8628], ["H", "2i", 0.162, 0.7075, 0.5188], ["H", "2i", 0.1798, 0.0343, 0.5633], ["H", "2i", 0.2832, 0.5103, 0.931], ["H", "2i", 0.2584, 0.5336, 0.4238], ["H", "2i", 0.2517, 0.1591, 0.2913], ["H", "2i", 0.3434, 0.3688, 0.8129], ["H", "2i", 0.3707, 0.1676, 0.0483], ["H", "2i", 0.4002, 0.3725, 0.2266], ["H", "2i", 0.4393, 0.7237, 0.3954], ["H", "2i", 0.4471, 0.2048, 0.4], ["C", "2i", 0.0761, 0.8292, 0.3002], ["C", "2i", 0.1473, 0.0358, 0.6693], ["C", "2i", 0.212, 0.4034, 0.8979], ["C", "2i", 0.2413, 0.6914, 0.4182], ["C", "2i", 0.337, 0.9099, 0.7611], ["C", "2i", 0.4282, 0.2135, 0.2939], ["O", "2i", 0.153, 0.8118, 0.1819], ["O", "2i", 0.1943, 0.2221, 1.0131], ["O", "2i", 0.3302, 0.8946, 0.8888]], "relaxed_in": "r²SCAN+rVV10", "starting_structure": "a measured one from the Crystallography Open Database"}, "ground_state": {"method": "r²SCAN+rVV10", "program": "dft", "energy_above_hull_meV_per_atom": 138, "magnetic_order": "none"}, "notes_on_the_results": {"notes": ["Where the asymmetry is near 1, Vzz's sign and axis say little.", "The remaining notes are on the crystal's structure and ground state.", "Its volume ends 6% smaller than in the measured structure from which it began. The calculation leaves out thermal and zero-point expansion."]}, "run_times": {"this_property": ["r²SCAN+rVV10 single point with electric field gradients (41 atoms, 120 k-points): 16 s on 16 vCPUs (AMD EPYC)."]}}